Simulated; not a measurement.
{"formula": "SrMg2Sb2", "space_group": "P-3m1", "property": "point defect", "of": {"defect": "interstitial H"}, "method": {"name": "DD-RSH-CAM supercell at one k-point, with the atoms held where r²SCAN+rVV10 left them after a search in PBEsol, and corrected for its size", "program": "Our DFT code for the hybrid's energies, with VASP 6.6.1 for the search and the defect's orbitals, our DFT code for the band gap and the permittivities, and pydefect 0.10.1 for the correction", "known_error": "Hydrogen's levels were 0.13 eV from measured ones on average in eight semiconductors. Those checks against measurement, and any on this hybrid's levels in the notes, took its energies from VASP, and weren't repeated with our DFT code's, which are used here."}, "notes": ["Charges from +1 to −1 were calculated, in a supercell of 50 atoms whose images lie 11.3 Å apart. There, at one mean-value k-point, away from Γ, VASP relaxed ten defect structures with PBEsol, and then, with r²SCAN+rVV10, the best at each charge that the defect held. A relaxation stops, often at its first step in the second functional, once it is predicted to gain under 4 meV more in the first or 8 meV in the second, and that gain is counted. One that runs out of steps may have up to 50 meV left. The size correction (after Kumagai and Oba) uses a static permittivity of 13.2 to 14.6 by axis.", "Only its likeliest places were calculated, so a lower one may have been missed. Only the nearest neighbours are listed, so longer bonds may be left out.", "The remaining notes are on the crystal's structure and ground state.", "The gap in r²SCAN+rVV10 is typically 20 to 30% too narrow, by our tests.", "With spin–orbit coupling a gap in r²SCAN+rVV10 is usually too narrow, so it needn't be nearer the real one than the gap without."], "values": {"host_band_gap_eV": 1.61, "stable_charges": [1, -1], "transition_levels": [{"charges": "+1/-1", "above_valence_band_eV": 0.61, "below_conduction_band_eV": 1.0}]}, "structure": {"cell": {"a": 4.708, "c": 7.821}, "sites": [["Sr", "1a", 0, 0, 0], ["Mg", "2d", "1/3", "2/3", 0.3723], ["Sb", "2d", "1/3", "2/3", 0.7429]], "relaxed_in": "r²SCAN+rVV10", "starting_structure": "a measured one from the Crystallography Open Database"}, "ground_state": {"method": "r²SCAN+rVV10", "program": "our DFT code", "energy_above_hull_meV_per_atom": 0, "magnetic_order": "none"}, "notes_on_the_results": {"notes": ["VASP then ran DD-RSH-CAM on five of the defect's structures and on the perfect cell, with the atoms held. Those are the states that were stable in r²SCAN or might become so, and the hybrid hasn't tested any other charge. The valence-band top is the perfect cell's highest level, moved by r²SCAN's step from its k-point to the true top, and the gap of 1.6 eV is DD-RSH-CAM's by our DFT code. These values leave out spin–orbit coupling, which narrows the ground state's gap by 0.21 eV. DD-RSH-CAM's share of exact exchange falls from 100% at short range to 12% at long range, which is the inverse of the crystal's electronic permittivity, and is half way between at 0.4 Å. Our DFT code then ran each of VASP's DD-RSH-CAM supercells again, with its own PAW files, starting from VASP's spins, and sought no other spin. The hybrid's energies and forces, the potentials for its size corrections and the perfect cell's levels are all our DFT code's. VASP's runs give only the shapes and heights of the defect's orbitals, which decide whether a state counts, and the atoms' shares of the spin.", "As the Fermi level rises through the gap, the defect's charge goes from +1 to −1. (+1/−1) lies 0.61 eV above the valence-band top and 1.00 eV below the conduction-band bottom. It takes more than one electron at once (negative U), and there the charge 0 lies 0.34 eV higher.", "Counting from the valence-band top, the study from r²SCAN+rVV10's energies, in HSE06's gap of 1.5 eV, has (+1/−1) at 0.48 eV. That puts (+1/−1) 1.02 eV below HSE06's conduction-band bottom.", "At a charge of +1, it has 1 Sb at 1.79 Å and 1 Mg at 2.17 Å. At a charge of −1, it has 1 Mg at 2.00 Å and 3 Sr at 2.54 Å.", "In r²SCAN+rVV10 the lowest state at a charge of −1 came from the proton's own structure, and lies 0.49 eV below the best from the other starting structures."]}, "run_times": {"this_property": ["Our DFT code, r²SCAN DFPT permittivity and Born charges with their ground state (5 atoms, 144 k-points, further k-points of its own for the field's response): 35 s on 4 vCPUs (AMD EPYC 9R45).", "Our DFT code, RPA@r²SCAN dielectric matrix at one q-point with its ground state (5 atoms, 4 k-points, 626 empty bands, 150 eV screening cutoff): 13 s on 16 vCPUs (AMD EPYC).", "Our DFT code, DD-RSH-CAM single point (5 atoms, 144 k-points): 15 s on 16 vCPUs (AMD EPYC).", "Our DFT code, DD-RSH-CAM's screened stand-in single point with band energies (5 atoms, 144 k-points, bands at 1 k-point): 23 s on 16 vCPUs (AMD EPYC).", "Our DFT code, r²SCAN single point, 2 runs (5 atoms): 5 s (75 k-points) and 7 s (288 k-points) on 4 vCPUs (AMD EPYC).", "Our DFT code, r²SCAN single point with band energies, 2 runs (5 atoms, 75 k-points): 6 s (bands at 22 k-points) and 9 s (bands at 68 k-points) on 4 vCPUs (AMD EPYC).", "Our DFT code, HSE06 single point with band energies (5 atoms, 144 k-points, bands at 1 k-point): 16 s on 16 vCPUs (AMD EPYC).", "Our DFT code, r²SCAN single point with band energies (5 atoms, 144 k-points, bands at 4 k-points): 3 s on 4 vCPUs (AMD EPYC).", "Our DFT code, r²SCAN DFPT Γ-point phonons, permittivity and Born charges with their ground state (5 atoms, 144 k-points, 405-point k-mesh for the density and further k-points of its own for the field's response): 48 s on 16 vCPUs (Intel Xeon).", "pydefect, finite-size charge corrections, 24 runs: 2 to 5 s each on 4 vCPUs (AMD EPYC), summing to 67 s.", "Our DFT code, DD-RSH-CAM single point of a supercell, 6 runs (1 k-point): from 3.0 min (51 atoms) to 11 min (51 atoms, spin-polarised) on 4 vCPUs (Intel Xeon), summing to 45 min.", "Its runs, timed or not, include those on the perfect crystal, and the semilocal search for the defect's structures."]}}